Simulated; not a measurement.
{"formula": "Sc2Cu3Au", "space_group": "P4mm", "property": "electric field gradients and quadrupole couplings", "method": {"name": "r²SCAN", "program": "dft", "known_error": "These runs use's own PAW data, which differ from the ground state's."}, "notes": ["The gradients are for atoms at rest. Vzz is the tensor's principal value of largest size. A coupling is the size of eQVzz/h, for the isotope's tabulated quadrupole moment Q (Stone, IAEA, INDC(NDS)-0833, 2021). A site's number counts its element's sites in the structure's order.", "Spin–orbit coupling is left out, which can move the gradients at and beside Au. In our tests it moved some heavy elements' by next to nothing, and Bi's in Bi₂Se₃ by over half."], "values": {"sites": {"Sc1": {"Vzz_1e21_V_per_m2": 0.81, "asymmetry": 0.0, "isotope": "45Sc", "quadrupole_coupling_size_MHz": 4.29, "highest_NQR_line_MHz": 0.919}, "Sc2": {"Vzz_1e21_V_per_m2": 0.0}, "Cu1": {"Vzz_1e21_V_per_m2": -1.53, "asymmetry": 0.0, "isotope": "63Cu", "quadrupole_coupling_size_MHz": 8.12, "highest_NQR_line_MHz": 4.06}, "Cu2": {"Vzz_1e21_V_per_m2": -3.3, "asymmetry": 0.0, "isotope": "63Cu", "quadrupole_coupling_size_MHz": 17.6, "highest_NQR_line_MHz": 8.78}, "Cu3": {"Vzz_1e21_V_per_m2": 0.0}, "Au": {"Vzz_1e21_V_per_m2": -17.4, "asymmetry": 0.0, "Vzz_axis": "along c (along its bonds to Cu and Sc)", "isotope": "197Au", "quadrupole_coupling_size_MHz": 230, "highest_NQR_line_MHz": 115}}}, "structure": {"cell": {"a": 3.356, "c": 8.397}, "sites": [["Sc", "1a", 0, 0, 0], ["Sc", "1b", 0.5, 0.5, 0.4864], ["Cu", "1a", 0, 0, 0.3206], ["Cu", "1a", 0, 0, 0.6504], ["Cu", "1b", 0.5, 0.5, 0.1709], ["Au", "1b", 0.5, 0.5, 0.8236]], "relaxed_in": "r²SCAN", "starting_structure": "a calculated one from the Open Quantum Materials Database"}, "ground_state": {"method": "r²SCAN", "program": "dft", "energy_above_hull_meV_per_atom": 30, "magnetic_order": "none"}, "notes_on_the_results": {"notes": ["By Löwdin's projections in the DFT code, Au's d orbitals hold 9.61 electrons, and dxy + dx²−y² − (dxz + dyz)/2 − dz² is +0.03, with z along the axis of Vzz. These counts move charge from anions to cations, so they compare only between sites with like neighbours, and to about 0.03 electron. A positive imbalance makes Vzz more positive, but uneven p orbitals, which aren't counted, often outweigh it.", "At Sc2 and Cu3, Vzz is under 0.005 in size, and is counted as zero.", "The gradient at Au is less sure than the known error says. Those of linear gold(I) were 11 to 38% too small, and those of square-planar gold(III) up to 1.9 mm/s off, most of all where the measured one is near zero.", "At Sc1, Cu1 and Cu2, a coarser mesh of k-points may change the gradient by up to a quarter, or by 0.04 × 10²¹ V/m² where it is small."]}, "run_times": {"this_property": ["r²SCAN single point with electric field gradients (6 atoms, 4,046 k-points): 2.1 min on 4 vCPUs (Intel Xeon).", "r²SCAN single point with electric field gradients on a coarser k-mesh as a check (6 atoms, 1,960 k-points): 35 s on 4 vCPUs (Intel Xeon).", "r²SCAN single point (6 atoms, 968 k-points): 30 s on 4 vCPUs (AMD EPYC).", "Together these used 13 vCPU-minutes."]}}